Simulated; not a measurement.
{"formula": "NbAg4Zn5", "space_group": "P4/mmm", "property": "Bader charges", "method": {"name": "r²SCAN, with Bader's analysis of the density", "program": "our DFT code", "known_error": "In our tests on over 100 crystals, our DFT code's and VASP's mean charges of an element differed by 0.01 e in the median, and by about 0.3 e at most, in perchlorates, where our DFT code's match a calculation with all the electrons."}, "notes": ["Sites are numbered by element in the order of the structure's list, and are given only where an element's atoms differ by 0.05 e or more.", "A Bader charge is not an oxidation state: in a salt it's usually smaller, and in an alloy it also counts how the atoms share the space.", "Our own script averages the atoms' charges, and gives any maximum of the density on a bond between two like atoms of a non-metal or metalloid to those atoms.", "Electrons between the atoms, as in an electride, count as an atom's unless the density has a maximum there."], "structure": {"cell": {"a": 2.894, "c": 18.629}, "sites": [["Nb", "1a", 0, 0, 0], ["Ag", "2g", 0, 0, 0.2029], ["Ag", "2g", 0, 0, 0.4007], ["Zn", "1d", 0.5, 0.5, 0.5], ["Zn", "2h", 0.5, 0.5, 0.1038], ["Zn", "2h", 0.5, 0.5, 0.3015]], "relaxed_in": "r²SCAN", "starting_structure": "a calculated one from the Alexandria database"}, "values": {"mean_charges_e": {"Nb": 0.58, "Ag": -0.27, "Zn": 0.1}, "charges_of_unlike_sites_e": {"Zn1": 0.27, "Zn2": -0.16, "Zn3": 0.27}, "mean_basin_volumes_Å3": {"Nb": 16.6, "Ag": 17.5, "Zn": 13.8}}, "ground_state": {"method": "r²SCAN", "program": "our DFT code", "energy_above_hull_meV_per_atom": 53, "magnetic_order": "none"}, "run_times": {"this_property": ["Our DFT code, r²SCAN single point with Bader charges (10 atoms, 576 k-points): 28 s on 4 vCPUs (AMD EPYC)."]}}